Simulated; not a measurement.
{"formula": "CaSn2O4", "space_group": "Imma", "property": "orbital make-up of the electronic states", "method": {"name": "r²SCAN, with Löwdin's projections of the states", "program": "our DFT code", "known_error": "In our tests on 61 crystals, our DFT code and VASP agreed within 0.05 eV on a centre and 1 point on a share nine times in ten, but another choice of orbitals often changes a share by 10 to 60% of itself, and typically moves a centre by 0.1 eV, or by 0.3 for an early metal's d and 0.7 for a metal's p."}, "notes": ["Our DFT code projects the states on free atoms' orbitals, made orthogonal by Löwdin's method, and our own script averages over energy, so counts and shares are approximate.", "A shell's centre is the mean energy of the middle 80% of its filled states, over all its element's atoms, and its marks are the means around their 10% and 90% points. Its count includes its share of the bonds, so a formally empty shell has one too.", "What a shell has below the lowest energy that is counted, as in the 2s bands of N, O and F, is left out, so its count can be short.", "Energies are from the valence-band top, and states are counted down to −12 eV, or −17 for Sn 5s. A shell may have gaps between its marks, so its centre is a mean and needn't be a level. Weight in a distant band can pull a mark far out, and the centre too.", "The shares of the highest filled and the lowest empty state are means over any states that are degenerate with them. Those within 0.3 eV can differ, since a flatter band nearby can outweigh that state.", "The rest of the states lies in shells that aren't named, such as most elements' outer s, or in no orbital, as between the atoms. Most metals' empty p shells aren't projected on, so their neighbours' counts and shares take in part of that weight.", "The empty d shell of Ca is projected on for the shares, and not for the counts.", "The d shell of Ca is wide enough to take in part of the neighbours' states, so its weight in the filled states can be too high.", "These states are calculated without spin–orbit coupling, which would split Sn 5p.", "The remaining notes are on the crystal's structure and ground state.", "The gap in r²SCAN is typically 20 to 30% too narrow, by our tests."], "caution": "The crystal's structure or ground state is in some doubt; see the notes after the results.", "values": {"filled_shells": {"Sn 5s": {"electrons_per_atom": 1.1, "centre_eV": -5.64, "lower_mark_eV": -8.2, "upper_mark_eV": -0.6}, "Sn 5p": {"electrons_per_atom": 1.0, "centre_eV": -4.34, "lower_mark_eV": -6.1, "upper_mark_eV": -1.5}, "O 2p": {"electrons_per_atom": 5.1, "centre_eV": -3.64, "lower_mark_eV": -6.4, "upper_mark_eV": -2.2}}, "shares_within_0.3_eV_of_the_valence_band_top_percent": {"O 2p": 49, "Sn 5s": 37, "Sn 5p": 9, "Ca 3d": 1, "the rest": 4}, "shares_within_0.3_eV_of_the_conduction_band_bottom_percent": {"Sn 5p": 46, "O 2p": 16, "Sn 5s": 15, "Ca 3d": 5, "the rest": 17}, "shares_of_the_highest_filled_state_percent": {"O 2p": 50, "Sn 5s": 38, "Sn 5p": 7, "Ca 3d": 1, "the rest": 3}, "shares_of_the_lowest_empty_state_percent": {"Sn 5p": 53, "Sn 5s": 15, "Ca 3d": 11, "O 2p": 10, "the rest": 11}}, "structure": {"cell": {"a": 6.241, "b": 7.549, "c": 9.138}, "sites": [["Ca", "4a", 0, 0, 0], ["Sn", "4c", 0.25, 0.25, 0.25], ["Sn", "4e", 0, 0.25, 0.6297], ["O", "8h", 0, 0.0687, 0.2475], ["O", "8i", 0.2452, 0.25, 0.0195]], "relaxed_in": "r²SCAN", "starting_structure": "a calculated one from the Alexandria database"}, "ground_state": {"method": "r²SCAN", "program": "our DFT code", "energy_above_hull_meV_per_atom": 119, "magnetic_order": "none"}, "notes_on_the_results": {"notes": ["The remaining notes are on the crystal's structure and ground state.", "Learned potentials relaxed some other structures of this formula and put them higher, and DFT didn't calculate them, so one may still be lower."]}, "run_times": {"this_property": ["Our DFT code, r²SCAN single point with density of states, 2 runs (14 atoms, 5×5×5 k-mesh, 11×11×11 k-mesh for the density of states): 15 to 22 s each on 16 vCPUs (AMD EPYC).", "Of these, the runs added for the analysis of the shells (methods run: r²SCAN) used 4.0 vCPU-minutes.", "Of these, the runs added for the analysis of the band edges (methods run: r²SCAN) used 5.9 vCPU-minutes.", "A calculation may also rest on runs that weren't added for it."]}}